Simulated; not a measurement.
{"formula": "YInF6", "space_group": "Fm-3m", "property": "point defect", "of": {"defect": "Mg on Y's site"}, "method": {"name": "r²SCAN supercell at one k-point, searched from several starting structures in PBEsol, corrected for its size, and set against HSE06's band edges", "program": "VASP 6.6.1, with our DFT code for the band edges and the permittivity, and pydefect 0.10.1 for the correction", "known_error": "Twenty-four acceptors' levels were 0.26 eV from measured ones on average, and mostly too deep, and localised holes were up to 0.8 eV too deep; formation energies were 0.5 eV off for Schottky and Frenkel pairs, nearly all in halides, and a like calculation of neutral oxygen vacancies was 0.8 eV off."}, "notes": ["The remaining notes are on the crystal's structure and ground state.", "The gap of a halide in r²SCAN is typically 25 to 35% too narrow, by our tests."], "caution": "Some of these results are doubtful; see the notes after them.", "values": {"host_band_gap_eV": 8.29, "stable_charges": [0, -1], "further_charges_may_be_stable": true, "transition_levels": [{"charges": "0/-1", "above_valence_band_eV": 3.25, "below_conduction_band_eV": 5.05, "kind": "hole localised at the defect"}], "formation_energy_with_fermi_level_at_valence_band_top_eV": {"+1": 1.45, "0": 0.97, "-1": 4.21}, "formation_energy_with_fermi_level_in_mid_gap_eV": 0.07, "growth_for_these_energies": {"favours_the_defect": "most", "chemical_potentials_from_elements_at_0_K_eV": {"Mg": -9.33, "Y": -14.67}, "in_equilibrium_with": ["the phases into which the crystal would decompose, in its place", "F₂ gas at 1000 K and 1 bar", "solid YF₃ from the Materials Project", "solid MgF₂ from the Materials Project"]}, "unpaired_electrons": {"0": 1, "-1": 0}, "capture_of_a_carrier": {"charge_before": 0, "captures": "electron", "zero_phonon_line_eV": 5.05, "relaxation_energy_eV": 2.07, "mean_phonon_energy_meV": 38, "huang_rhys_factor": 54.3, "classical_barrier_to_nonradiative_capture_eV": 1.07, "emission_peak_if_radiative_eV": 2.98, "emission_width_at_300_K_eV": 0.83}}, "structure": {"cell": {"a": 8.488}, "sites": [["Y", "4a", 0, 0, 0], ["In", "4b", 0.5, 0.5, 0.5], ["F", "24e", 0.2558, 0, 0]], "relaxed_in": "r²SCAN", "starting_structure": "a calculated one from the Alexandria database"}, "ground_state": {"method": "r²SCAN", "program": "our DFT code", "energy_above_hull_meV_per_atom": 53, "magnetic_order": "none"}, "notes_on_the_results": {"notes": ["Charges from +3 to −1 were calculated, in a supercell of 48 atoms whose images lie 10.4 Å apart. There, at one mean-value k-point, away from Γ, VASP relaxed 18 defect structures with PBEsol, and then, with r²SCAN, the best at each charge that the defect held. A relaxation stops, often at its first step in the second functional, once it is predicted to gain under 4 meV more in the first or 8 meV in the second, and that gain is counted. One that runs out of steps may have up to 50 meV left. The size correction (after Kumagai and Oba) uses a static permittivity of 5.5.", "Aligned by the mean electrostatic potential, HSE06's valence-band top lies 1.10 eV below r²SCAN's, and its conduction-band bottom 0.31 eV above r²SCAN's, whose gap is 6.89 eV with the supercell's settings. Unless it is said below, a deep level stays put while those edges move, so its depth changes by that edge's shift.", "At the level (0/−1) the hole is localised on a single F (one with 1 In and 1 Mg neighbours). Its energy is taken from the orbital that it empties, in the distorted cell with that orbital filled, since r²SCAN would spread it out, and moves with the valence-band top from r²SCAN to HSE06. It isn't known whether the defect can turn positive, since no starting structure put a second hole into the first one's distortion.", "At a charge of −1, it has 6 F at 2.04 to 2.08 Å, where Y had 6 F at 2.17 Å. At a charge of 0 the defect has the localised hole. 96% of its orbital is on one F. The F's bond to In, of 2.06 Å, lengthens by 0.34 Å, and its bond to Mg, of 2.07 Å, lengthens by 0.22 Å.", "At a charge of +1 it or the atoms near it can rearrange, but the best such structure that was found misses being stable by 0.48 eV where it comes nearest: it has 4 F at 1.84 to 1.95 Å, where Y had 6 F at 2.17 Å (of which 2 F are now 2.55 to 2.66 Å away), and lies 0.6 Å off the site, and one F atom has moved 1.9 Å off its site, and two F have formed a bond of 1.41 Å.", "These energies put the crystal 53 meV per atom above its competing phases of other formulas, so it is taken as level with them, which narrows the chemical potentials' range or fixes them.", "At a charge of 0 the defect can capture an electron from the conduction-band bottom, which frees 5.05 eV. The atoms then move, by 4.0 amu^½ Å in mass-weighted distance, and give 2.07 eV to phonons, so the emission peaks at 2.98 eV. Of that relaxation, 0.73 eV is the correction for the cell's size, mostly for the ions' polarisation beyond it. The motion and its forces are only those within the cell. By the forces that set off that motion, the phonons' mean energy is 38 meV, and so the Huang–Rhys factor is 54. That makes the band 0.66 eV wide at half its height in the cold, and 0.83 eV at 300 K. The two states' parabolas cross 1.1 eV up, which is the classical barrier to capture without light. Any error in HSE06's gap passes into these energies. Stiff modes rule the phonons' mean energy, so the Huang–Rhys factor is a lower bound. The electron is taken from its band's edge, though by this method it first traps itself in this crystal, by 0.92 eV, which would lower the zero-phonon line by as much. In our tests in GaN, this method's emission peaks were 0.15 to 0.9 eV too low.", "By this method a hole also traps itself in the perfect crystal, by 1.83 eV, so no more than the rest of its depth binds it to the defect.", "F₂ is taken as no richer than at 1000 K and 1 bar, and all else is at 0 K. With the Fermi level less than 4.08 eV below the conduction-band bottom its energy is below zero, so it would form until it had pushed the Fermi level back. No growth is in equilibrium with so unstable a crystal. Its own atoms' chemical potentials are on average 0.05 eV higher than those that are used, and one element's may be many times that, which would shift the formation energies, but not the levels.", "Only the nearest neighbours are listed, so longer bonds may be left out. HSE06 often makes so wide a gap too narrow, by a few tenths of an eV or, in the widest, by over 2 eV, so levels may lie further from one edge or both than is given, and one just inside the true gap may be missed. The edges' error also passes into the formation energies of charged states, and of those with a shallow or localised carrier."]}, "run_times": {"this_property": ["Our DFT code, r²SCAN single point (8 atoms, 4×4×4 k-mesh): 7 s on 4 vCPUs (Intel Xeon).", "Our DFT code, HSE06 single point (8 atoms, 3×3×3 k-mesh): 4 s on 16 vCPUs (AMD EPYC).", "Our DFT code, r²SCAN single point with band energies (8 atoms, 5×5×5 k-mesh, bands at 4 k-points): 8 s on 4 vCPUs (Intel Xeon).", "Our DFT code, r²SCAN DFPT Γ-point phonons, permittivity and Born charges with their ground state (8 atoms, 4×4×4 k-mesh, further k-points of its own for the field's response): 26 s on 4 vCPUs (AMD EPYC).", "pydefect, finite-size charge corrections, 25 runs: 1 to 3 s each on 4 vCPUs, summing to 53 s.", "Its runs, timed or not, include those on the perfect crystal, and any on an element, but not those behind its hull of competing phases."]}}